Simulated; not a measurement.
{"formula": "LiCa2Pd3", "space_group": "R-3m", "property": "optical response and colour of a metal", "method": {"name": "r²SCAN", "program": "dft", "known_error": "In our tests on 21 metals, its reflectance near 633 nm missed the measured one by 4 percentage points in the median, but by 19 to 28 in copper, TiN and AuAl₂, and in an earlier test by 38 in VN."}, "notes": ["The spectrum is that of independent particles, without local fields or spin–orbit coupling. The free electrons' damping isn't calculated, but taken as 0.1 eV. The transitions between bands are smeared by 0.1 eV, and their lifetimes, which would smooth peaks and dips, are left out.", "A reflectance is a flat surface's at normal incidence, and the colour is that of its mirror reflection in daylight. They and ε are means over polarisations. The film is free-standing and has that mean ε, and the sunlight is AM1.5G. The sphere is far smaller than the wavelength, and a value for a range is a mean over photon energy.", "The lowest plasmon is taken as the first energy at which ε₁ rises through zero with an ε₂ under 2, or under 5 if that zero is sharp. The strongest peak of energy loss can lie far higher."], "structure": {"cell": {"a": 5.586, "c": 12.399}, "sites": [["Li", "3a", 0, 0, 0], ["Ca", "6c", 0, 0, 0.374], ["Pd", "9d", 0.5, 0, 0.5]], "relaxed_in": "r²SCAN", "starting_structure": "a calculated one from the Alexandria database"}, "values": {"unscreened_plasma_energy_of_free_electrons_eV": 4.42, "least_unscreened_plasma_energy_over_polarisations_eV": 3.71, "polarisation_of_plasmon_and_onset": "across c", "lowest_plasmon_eV": 7.68, "interband_onset_eV": null, "reflectance_percent": {"450 nm": 49, "550 nm": 50, "633 nm": 49, "650 nm": 49}, "permittivity_at_633_nm": {"ε1": -3.3, "ε2": 12}, "interband_ε2": {"0.5 eV": 37, "0.75 eV": 44, "1 eV": 30, "1.25 eV": 17, "1.5 eV": 13, "2 eV": 12, "3 eV": 8.7, "5 eV": 6.2}, "plasmonic_quality_−ε1/ε2_at_633_nm": 0.27, "colour_CIELAB": {"L*": 76, "a*": -1, "b*": 0, "C*": 1}, "sunlight_absorbed_by_an_opaque_piece_percent": 42, "daylight_through_a_10_nm_film_percent": 38, "width_of_hyperbolic_range_eV": 0.0, "absorption_of_a_small_sphere_in_water_um2_per_um3": {"400 to 700 nm": 21, "700 to 1350 nm": 8.8}, "mean_interband_ε2_from_800_to_2500_nm": 28}, "ground_state": {"method": "r²SCAN", "program": "dft", "energy_above_hull_meV_per_atom": 0, "magnetic_order": "none"}, "notes_on_the_results": {"notes": ["The free electrons' plasma energy is 4.42 eV (4.7 across c and 3.7 along c). The plasmon is given for light polarised across c, where the crystal conducts best. With the transitions between bands, the lowest plasmon lies at 7.68 eV, where that polarisation's ε₁ rises through zero and ε₂, with the free electrons' part, is 1.3. By axis, the lowest plasmons are: 7.68 eV across c and none under 8 eV (a zero at 1.70 eV is too damped) along c.", "For light polarised across c, the ε₂ of the transitions between bands is already over 1 at 0.3 eV, the lowest energy that is looked at, so no onset is given. A clear window, in which it stays under 1 just above the plasmon, is looked for only where the plasmon lies under 5 eV.", "At 633 nm, by axis, ε is −7.0 + 15i across c and 4.1 + 5.6i along c. Depending on the polarisation, it reflects 60% across c and 26% along c, a contrast of 34 points.", "Between 0.5 and 5 eV, a small sphere of it in water absorbs with its most prominent peak at 1.61 eV, where its cross-section for each volume is 16 μm² per μm³ and ε is −1.9 + 5.8i for the polarisation that absorbs most. By 5 eV that cross-section has risen further, to 84. The sphere's plasmon needs ε₁ near −3.5 and a small ε₂.", "From 1.71 eV to 3.51 eV, ε₁ is negative for one polarisation and positive for another, and that is the widest of several such stretches. But to count as hyperbolic it has to be larger in size than ε₂ in both, and no such range is 0.05 eV wide. Within that stretch it comes nearest at 2.28 eV, where ε is −6.4 + 12i across c and 8.6 + 7.0i along c."]}, "run_times": {"this_property": ["r²SCAN single point with independent-particle optics (6 atoms, 676 k-points, 338-point k-mesh for the optics, 99 bands, k·p interpolation between the k-points): 79 s on 4 vCPUs (Intel Xeon)."]}}